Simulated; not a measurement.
{"formula": "BaBi2S4", "space_group": "P-6", "property": "orbital make-up of the electronic states", "method": {"name": "r²SCAN+rVV10, with Löwdin's projections of the states", "program": "our DFT code", "known_error": "In our tests on 61 crystals, our DFT code and VASP agreed within 0.05 eV on a centre and 1 point on a share nine times in ten, but another choice of orbitals often changes a share by 10 to 60% of itself, and typically moves a centre by 0.1 eV, or by 0.3 for an early metal's d and 0.7 for a metal's p."}, "notes": ["Our DFT code projects the states on free atoms' orbitals, made orthogonal by Löwdin's method, and our own script averages over energy, so counts and shares are approximate.", "A shell's centre is the mean energy of the middle 80% of its filled states, over all its element's atoms, and its marks are the means around their 10% and 90% points. Its count includes its share of the bonds, so a formally empty shell has one too.", "Energies are from the valence-band top, and states are counted down to −17 eV. A shell may have gaps between its marks, so its centre is a mean and needn't be a level. Weight in a distant band can pull a mark far out, and the centre too.", "The shares of the highest filled and the lowest empty state are means over any states that are degenerate with them. Those within 0.3 eV can differ, since a flatter band nearby can outweigh that state.", "The rest of the states lies in shells that aren't named, such as most elements' outer s, or in no orbital, as between the atoms. Most metals' empty p shells aren't projected on, so their neighbours' counts and shares take in part of that weight.", "The empty d shell of Ba is projected on for the shares, and not for the counts.", "The d shell of Ba is wide enough to take in part of the neighbours' states, so its weight in the filled states can be too high.", "These states are calculated without spin–orbit coupling, which would split Ba 5p and Bi 6p.", "The remaining notes are on the crystal's structure and ground state.", "Without spin–orbit coupling, the gap in r²SCAN+rVV10 of a compound of Pb, Bi or Po can be far wider than the real one, as it is in PbTe and Bi₂Te₃.", "With spin–orbit coupling a gap in r²SCAN+rVV10 is usually too narrow, so it needn't be nearer the real one than the gap without."], "caution": "The crystal's structure or ground state is in some doubt; see the notes after the results.", "structure": {"cell": {"a": 21.757, "c": 4.137}, "sites": [["Ba", "1a", 0, 0, 0], ["Ba", "1c", "1/3", "2/3", 0], ["Ba", "1f", "2/3", "1/3", 0.5], ["Ba", "3j", 0.0965, 0.2524, 0], ["Ba", "3k", 0.5121, 0.4272, 0.5], ["Bi", "3j", 0.1341, 0.4757, 0], ["Bi", "3j", 0.3017, 0.2924, 0], ["Bi", "3j", 0.4494, 0.2264, 0], ["Bi", "3k", 0.1371, 0.6716, 0.5], ["Bi", "3k", 0.2174, 0.1053, 0.5], ["Bi", "3k", 0.3672, 0.0411, 0.5], ["S", "3j", 0.0308, 0.5999, 0], ["S", "3j", 0.1694, 0.1514, 0], ["S", "3j", 0.2291, 0.7336, 0], ["S", "3j", 0.2904, 0.0649, 0], ["S", "3j", 0.4397, 0.0178, 0], ["S", "3j", 0.56, 0.3491, 0], ["S", "3k", 0.0178, 0.1246, 0.5], ["S", "3k", 0.0883, 0.7702, 0.5], ["S", "3k", 0.0988, 0.3715, 0.5], ["S", "3k", 0.1912, 0.578, 0.5], ["S", "3k", 0.3754, 0.2653, 0.5], ["S", "3k", 0.4985, 0.1824, 0.5]], "relaxed_in": "r²SCAN+rVV10", "starting_structure": "a calculated one from the Materials Project"}, "values": {"filled_shells": {"Ba 5p": {"electrons_per_atom": 6.0, "centre_eV": -12.17, "lower_mark_eV": -13.0, "upper_mark_eV": -11.3}, "Bi 6s": {"electrons_per_atom": 2.0, "centre_eV": -9.86, "lower_mark_eV": -13.4, "upper_mark_eV": -2.8}, "Bi 6p": {"electrons_per_atom": 2.2, "centre_eV": null, "lower_mark_eV": null, "upper_mark_eV": -1.9}, "S 3p": {"electrons_per_atom": 4.9, "centre_eV": -1.98, "lower_mark_eV": -4.5, "upper_mark_eV": -0.6}}, "shares_within_0.3_eV_of_the_valence_band_top_percent": {"S 3p": 80, "Bi 6s": 12, "Bi 6p": 3, "Ba 5d": 2, "the rest": 2}, "shares_within_0.3_eV_of_the_conduction_band_bottom_percent": {"Bi 6p": 62, "S 3p": 16, "Ba 5d": 4, "Bi 6s": 1, "the rest": 17}, "shares_of_the_highest_filled_state_percent": {"S 3p": 79, "Bi 6s": 13, "Bi 6p": 3, "Ba 5d": 2, "the rest": 2}, "shares_of_the_lowest_empty_state_percent": {"Bi 6p": 65, "S 3p": 12, "Ba 5d": 4, "Bi 6s": 1, "the rest": 18}}, "ground_state": {"method": "r²SCAN+rVV10", "program": "our DFT code", "energy_above_hull_meV_per_atom": 0, "magnetic_order": "none"}, "notes_on_the_results": {"notes": ["Part of Bi 6p lies far down, among the s bands, which pull its lower mark down to −12.1 eV, and can pull its centre too, which comes out at −4.20 eV, so neither is given as a value.", "The highest energy at which Ba 5p holds most of the states is −11.92 eV, with no empty range between that and the next filled states.", "The remaining notes are on the crystal's structure and ground state.", "The ground state's band edges weren't searched for again with spin–orbit coupling, so its gap with that may be too wide."]}, "run_times": {"this_property": ["Our DFT code, r²SCAN+rVV10 single point with density of states, 2 runs (63 atoms, 54 k-points, 126-point k-mesh for the density of states): 8.5 to 9.2 min each on 16 vCPUs (AMD EPYC).", "Of these, the runs added for the analysis of the shells (methods run: r²SCAN+rVV10) used 2.3 vCPU-hours.", "Of these, the runs added for the analysis of the band edges (methods run: r²SCAN+rVV10) used 2.5 vCPU-hours.", "A calculation may also rest on runs that weren't added for it."]}}